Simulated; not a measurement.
{"formula": "ZrCd3", "space_group": "Pm-3m", "property": "magnetic ground state among collinear orders", "method": {"name": "r²SCAN", "program": "dft", "known_error": "On metals with no moment on V to Ni or in an f shell in our tests, it told rightly whether a magnet has a net moment or is an antiferromagnet in 4 of 7, gave moments to 7 of 18 that have no magnetic order, and made weak magnets' moments several times too large. Its competing phases and elements may have used one too. Put on one zero, their energies agreed within 0.13 meV per atom in nine of ten, but about one magnetic run in fifty ended in another state."}, "notes": ["The moments are spins alone, and a site's is that within a sphere whose radius is about 0.4 of its atom's shortest bond."], "caution": "Some of these results are doubtful; see the notes after them.", "structure": {"cell": {"a": 4.388}, "sites": [["Zr", "1a", 0, 0, 0], ["Cd", "3c", 0, 0.5, 0.5]], "relaxed_in": "r²SCAN", "starting_structure": "a measured one from the Crystallography Open Database"}, "values": {"magnetic_order": "antiferromagnetic", "kind_of_order_is_decided_in_this_method": false, "net_moment_μB_per_formula_unit": 0.0, "site_moments_μB": {"Zr": [0.34, -0.34]}, "list_of_orders": [{"order": "the ground state's order (spins opposed in all of the Zr–Zr pairs at 4.39 Å)", "energy_meV_per_magnetic_atom": -7.3}, {"order": "no moments", "energy_meV_per_magnetic_atom": 0}]}, "ground_state": {"method": "r²SCAN", "program": "dft", "energy_above_hull_meV_per_atom": 0}, "notes_on_the_results": {"notes": ["By their coarse meshes of k-points, the list's energies can be several meV off.", "The crystal's relaxation began in space group P4/mmm with 4 atoms in the primitive cell, and ended within 0.03 Å of the higher symmetry of space group Pm-3m.", "The magnetic order is undecided, since the lowest states are too close to rank with confidence. The values are for one of them. Spins are opposed in all of the Zr–Zr pairs at 4.39 Å and in none at 6.21 Å. The spins form alternating (111) layers, 2.5 Å apart. Only some starts reach its moments, and DFT often gives such a metal moments that the real one lacks, so this one's may not be real.", "This is the lowest state found from six collinear starts. The list's distances and energies, per Zr, are from rougher runs with fewer k-points, on the structure relaxed from parallel spins. With the two compared states relaxed and with the full k-points, this state lies 3.3 meV per Zr below the state without moments."]}}